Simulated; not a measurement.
{"molecule": "MoI3", "what": "The cross section and rate for the ionisation of molybdenum triiodide by electrons, with its polarisability, in the gas", "formula": "I3Mo", "about": "Each species is calculated as one molecule in vacuum, in its lowest form found. Molecules are chosen to fill series, and some have never been made.", "series": ["The ions of MI3, in the gas", "The ions of MoX3, in the gas", "The ions of MoCl₃₋ₙIₙ, in the gas", "The ions of MoIₙ, in the gas"], "method": {"structure": "The lowest form found of the neutral, a quartet, from starts that the learned potential OrbMol-v2 proposed. It was relaxed in ωB97X-D3(BJ), in PySCF.", "cross_section": "The binary-encounter-Bethe (BEB) model of Kim and Rudd (Phys. Rev. A 50, 3954), a formula with no fitted constant, on the binding and kinetic energies of Hartree–Fock orbitals from PySCF 2.15.1. Those are in def2-TZVP. The level with the largest share (67%) of the orbital that ωB97X-D3(BJ)'s ion lacks is moved to ωB97M-V's vertical ionisation energy, as is any that lies above that, and the others keep Hartree–Fock's energies, which are often too deep. The rates depend strongly on those levels, so they're rougher than the peak. It's the total over all the ions that a collision gives, but leaves out excitation followed by autoionisation. Orbitals of like energies are listed together. Atoms beyond Ne have that basis uncontracted, and SBKJC core potentials, after Huo and Kim (Chem. Phys. Lett. 319, 576). Ionisation from those cores is left out.", "on_G₀W₀'s_levels": "The same sum, on ωB97X-D3(BJ)'s orbitals in that basis, with their binding energies from PySCF's G₀W₀ (density-fitted, by analytic continuation), and with no level moved. Each estimates a band of the photoelectron spectrum, without spin–orbit coupling, though beyond about 20 eV a real band often breaks up into satellites. Levels that DFT puts deeper than 40 eV only keep DFT's energies, and are marked so. A level's make-up is Löwdin's, in the free atoms' orbitals. Each spin has levels of its own, which only roughly stand for the ion's multiplets.", "dipole_and_polarisability": "ωB97M-V without its VV10 term, in PySCF, with all electrons in x2c-TZVPPall and diffuse functions. The polarisability is the electronic part alone, from the dipole in small static fields."}, "checks_against_measurements": ["On 1 measured peak cross section of a transition metal's compound, BEB on Hartree–Fock's levels is off by 0.30 Å² (2.0%), but that is too few to judge. BEB on G₀W₀'s levels is off by 9.7%.", "The rates, and the cross sections away from the peak, aren't checked.", "On 23 measured first photoelectron bands of transition metals' compounds (mostly closed shells), G₀W₀ is off by a mean of 0.25 eV (2.6%) and at most 0.7 eV, which passes the limit of 5% that was set beforehand. Their deeper levels aren't checked.", "On 16 measured polarisabilities (of hydrides, halides, three metallocenes and OsO4), ωB97M-V is off by a mean of 0.31 Å³ (3.6%), which passes the limit of 6% that was set beforehand, as do its trends. It had no case like this one, so this counts as unchecked."], "doubts": ["Some of these results are doubtful; see the notes after them."], "vertical_ionisation_energy_eV": {"ωB97M-V": 8.52, "PBE0-D3(BJ)": 8.21, "r²SCAN-D4": 7.96, "B2GP-PLYP-D3(BJ)": 7.92, "CCSD(T)": 8.09}, "Hartree–Fock_orbitals_[binding_eV,kinetic_eV,electrons]": [[9.8, 23.3, 2, "moved to the ionisation energy"], [9.9, 13.6, 1], [10.3, 13.7, 1], [10.9, 13.2, 5], [11.2, 12.8, 3], [11.5, 29.2, 1], [12.1, 18.8, 2], [12.7, 24.5, 2], [12.8, 15.1, 1], [13.7, 36.5, 1], [14.1, 46.1, 2], [24.5, 11.4, 5], [24.9, 10.5, 1], [48.2, 51.6, 1], [50.4, 50.5, 2], [55.1, 50.0, 2], [56.4, 49.6, 1], [81.9, 33.2, 1], [86.3, 32.6, 1]], "BEB_cross_section_Å²": {"10 eV": 0.367, "12 eV": 1.87, "15 eV": 5.69, "20 eV": 10.8, "30 eV": 16.4, "50 eV": 19.5, "70 eV": 19.3, "100 eV": 17.8, "200 eV": 13.2, "500 eV": 7.33, "1000 eV": 4.35}, "its_peak": {"eV": 57, "Å²": 19.6}, "BEB_rate_coefficient_for_Maxwellian_electrons_m³_per_s": {"kT = 2 eV": {"value": 1e-15, "with_the_methods'_highest_and_lowest_ionisation_energies": [1e-15, 1.2e-15]}, "kT = 3 eV": {"value": 7.1e-15, "with_the_methods'_highest_and_lowest_ionisation_energies": [7.1e-15, 7.9e-15]}, "kT = 5 eV": {"value": 4e-14, "with_the_methods'_highest_and_lowest_ionisation_energies": [4e-14, 4.2e-14]}, "kT = 10 eV": {"value": 1.7e-13, "with_the_methods'_highest_and_lowest_ionisation_energies": [1.7e-13, 1.8e-13]}}, "on_G₀W₀'s_levels": {"G₀W₀_levels_[binding_eV,kinetic_eV,electrons,make-up]": [[8.5, 34.9, 2, "61% I 5p, 38% Mo 4d"], [9.4, 42.2, 1, "71% Mo 4d"], [9.7, 13.9, 2, "100% I 5p"], [10.2, 12.7, 1, "99% I 5p"], [10.3, 14.6, 2, "88% I 5p"], [10.5, 13.4, 5, "97% I 5p"], [11.3, 21.2, 2, "70% I 5p, 27% Mo 4d"], [11.3, 32.6, 2, "61% Mo 4d, 39% I 5p"], [11.8, 24.6, 2, "59% I 5p, 37% Mo 4d"], [11.9, 15.8, 1, "81% I 5p"], [12.2, 21.8, 1, "67% I 5p, 21% Mo 4d"], [21.1, 11.4, 6, "91% I 5s"], [44.5, 51.1, 1, "100% Mo 4p", "DFT's"], [46.1, 50.2, 2, "99% Mo 4p", "DFT's"], [48.0, 50.1, 3, "99% Mo 4p", "DFT's"], [73.0, 33.3, 1, "98% Mo 4s", "DFT's"], [74.9, 33.1, 1, "98% Mo 4s", "DFT's"]], "BEB_cross_section_Å²": {"10 eV": 0.371, "12 eV": 2.65, "15 eV": 7.2, "20 eV": 12.7, "30 eV": 18.9, "50 eV": 22.0, "70 eV": 21.7, "100 eV": 19.9, "200 eV": 14.6, "500 eV": 8.11, "1000 eV": 4.8}, "its_peak": {"eV": 55, "Å²": 22.1}, "BEB_rate_coefficient_for_Maxwellian_electrons_m³_per_s": {"kT = 2 eV": 1.3e-15, "kT = 3 eV": 8.9e-15, "kT = 5 eV": 4.8e-14, "kT = 10 eV": 2e-13}, "agreement": "Its first level, at 8.54 eV, is 1% below ωB97M-V's vertical ionisation energy without its spin–orbit shift. Its peak is 13% above that on Hartree–Fock's levels, and its rate at kT = 3 eV is 25% above theirs."}, "in_ωB97M-V": {"dipole_moment_D": 0.0, "mean_polarisability_Å³": 23.0}, "atoms_in_ωB97X-D3(BJ)_Å": "Mo 0.000 0.000 0.000; I -0.520 -0.165 -2.489; I 1.809 1.597 0.820; I -1.291 -1.431 1.668", "notes_on_the_results": {"doubts": ["ωB97M-V is 0.43 eV from CCSD(T) for the vertical ionisation energy, so the main value is unsure.", "In the reference determinant of B2GP-PLYP-D3(BJ), MoI3⁺ at the neutral's structure is a mixture of spins (⟨S²⟩ is 2.18, against 2.00 for a pure triplet), which makes B2GP-PLYP-D3(BJ) less sure."]}, "run_times": ["ωB97X-D3(BJ) relaxations of a neutral species, with its vibrations, and its single points in four functionals and with spin–orbit coupling, and its ions at that structure, its Hartree–Fock orbitals and its dipole in small fields, in PySCF (4 atoms): 756 s on 8 vCPUs (AMD EPYC).", "ωB97X-D3(BJ) single points of a neutral and its cation, with the neutral's Hartree–Fock orbitals and G0W0 levels, in PySCF (4 atoms): 122 s on 8 vCPUs (Intel Xeon)."]}